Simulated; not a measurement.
{"property": "XPS core-level shifts at a defect", "host": "wurtzite AlN", "formula": "AlN", "space_group": "P6_3mc", "defect": "Ge on a site of Al next to Mg on a site of Al", "symbol": "Ge_Al–Mg_Al(0)", "charge": 0, "series": ["Core-level shifts of Mg in wurtzite AlN", "Core-level shifts of Ge in wurtzite AlN", "Core-level shifts of the host's atoms around a guest on a site of Al next to Mg on a site of Al in wurtzite AlN"], "method": "Every value is calculated by DFT, and not measured, in the plane-wave PAW program VASP 6.6.1. The cell has 160 sites, on a lattice from r²SCAN in our DFT code, with one mean-value k-point, a cutoff of 410 eV, a finer grid for the density than usual and the PAW files Al_GW, Ge_d_GW, Mg_GW and N. The start is the lowest state of this charge in an earlier search of many sites, shapes and spins, in r²SCAN and HSE06. Its relaxation is in the meta-GGA r²SCAN, as a closed shell. That state's bonds, charges and core levels are used to choose at most three atoms, within 5.5 Å of the defect. On that structure, r²SCAN, the screened hybrid HSE06 and the GGA PBEsol give each one's binding energy as the difference of two total energies (ΔSCF), without and with a whole core hole. Its electron leaves the cell, the valence electrons relax, and the atoms and the other core electrons are held. The hole has no spin, and there is no spin–orbit coupling. Such an energy holds a constant of the PAW file, so only its shift is given, from a reference in the same supercell. Our own code aligns each cell with the perfect one by its far atoms' core levels, and takes out the potential of a charged defect's images, as Kumagai and Oba's point charges (Phys. Rev. B 89, 195205) in the crystal's calculated static permittivity. Bader charges are from critic2, with the smooth valence density summed in the whole density's basins, so they can differ from all-electron ones. The warm-ups start from neutral atoms' density, which in a charged cell draws a harmless warning from VASP's mixer (BRMIX).", "definitions": "A positive shift is to a higher binding energy. It's that between two peaks of one sample, with one Fermi level, in the limit of few defects. A defect that moves the Fermi level also moves all the peaks together, which isn't counted. A charged defect's own potential is counted, with no screening by free carriers or by a nearby defect of the other sign. The initial-state part is from the Kohn–Sham core level in the ground state, and the screening part is the rest, which is negative where the electrons screen the hole better than at the reference. The final state is the one that an SCF with a closed shell reached, and there are no satellites, widths or intensities. Few atoms lie beside a dilute defect, so a shift doesn't show that its peak could be seen. A small v is a vacancy.", "lab_check": "This method missed its lab check, whose mark was a mean miss of 25%. On 36 shifts of a host's atom with one or two known bonds changed, r²SCAN's mean miss was 0.63 eV, or 56% of the measured shifts' mean size (59% in HSE06 and 52% in PBEsol). Of the 34 that were measured at 0.3 eV or more, it gave 33 the right sign and 1 almost no shift, but it gave the smaller shift of Si–H in silicon the wrong sign. All are lines of O, C, Si, Ge or As, so no metal's line was checked, and none was measured at a lone defect in a bulk crystal. They are of the same bond at a surface, at an interface or in a film, where its strain, screening and charge differ. Our shift was too large in 13 of the 14 where our defect was charged (mostly O–H), and too small in 15 of the 22 where it was neutral. On 6 shifts between two forms of a guest, mostly in heavily doped or implanted samples, r²SCAN's mean miss was 2.55 eV (89%), with every sign right. Most of that miss is from two shifts in SiO₂ between forms of opposite charge, which it made about 2.5 times too large.", "known_error": "In our tests in r²SCAN, a cell about twice as large moved 35 shifts at 16 charged defects by a mean 0.02 eV (1.5% of their mean size) and at most 0.08, and 12 shifts at 6 neutral ones by a mean 0.04 eV (6%) and at most 0.15, at a deep defect in silicon. A cutoff of 600 eV with harder PAW files for the light elements moved 20 shifts by a mean 0.01 eV (0.7%). Like atoms' core levels in the perfect cells differ by up to 0.04 eV, and mostly by under 0.01, so a shift of under 0.1 eV means little. Searching 61 defects again, with three times the random moves, found a lower state at 7 of their 183 stable charges (4%).", "notes": ["In our test on one pair of gas molecules, the frozen core of this PAW file for Mg made the Mg 2p shift 13% larger than all-electron ΔSCF's in PySCF."], "lines": [{"line": "Mg 2p", "atom": "Mg1", "which": "the defect's own Mg", "neighbours_in_r²SCAN": "4 N at 2.01 to 2.05 Å", "Bader_charge_in_r²SCAN_e": 1.62, "against": "the line of Mg_Al(-1) in the same crystal", "shift_eV": {"r²SCAN": 0.57, "HSE06": 0.57, "PBEsol": 0.54}, "agreement_between_methods": "The three methods agree on the sign. They span 0.03 eV, or 5% of their mean size.", "parts_in_r²SCAN_eV": {"initial_state": 0.56, "screening": 0.01}, "alignment_and_images_included_in_r²SCAN_eV": 0.41, "reference_sites_in_r²SCAN": [{"neighbours": "4 N at 2.02 to 2.05 Å", "Bader_charge_e": 1.61}]}, {"line": "Ge 2p", "atom": "Ge2", "which": "the defect's own Ge", "neighbours_in_r²SCAN": "4 N at 1.83 to 1.89 Å", "Bader_charge_in_r²SCAN_e": 2.03, "against": "the line of Ge_Al(+1) in the same crystal", "shift_eV": {"r²SCAN": -0.59, "HSE06": -0.6, "PBEsol": -0.58}, "agreement_between_methods": "The three methods agree on the sign. They span 0.02 eV, or 3% of their mean size.", "parts_in_r²SCAN_eV": {"initial_state": -0.6, "screening": 0.01}, "alignment_and_images_included_in_r²SCAN_eV": -0.43, "reference_sites_in_r²SCAN": [{"neighbours": "4 N at 1.87 to 1.88 Å", "Bader_charge_e": 2.03}]}, {"line": "N 1s", "atom": "N3", "which": "the N whose bonds the defect changes most, or one of several such, which is on or near a site of its own, 1.8 Å from the nearest part of the defect", "neighbours_in_r²SCAN": "1 Ge at 1.83 Å, 2 Al at 1.88 to 1.89 Å and 1 Mg at 2.05 Å", "Bader_charge_in_r²SCAN_e": -2.1, "against": "the line of N in the perfect crystal", "shift_eV": {"r²SCAN": 0.18, "HSE06": 0.18, "PBEsol": 0.18}, "agreement_between_methods": "The three methods agree on the sign. They span 0.00 eV, or 0% of their mean size.", "parts_in_r²SCAN_eV": {"initial_state": 0.31, "screening": -0.13}, "alignment_and_images_included_in_r²SCAN_eV": -0.02, "reference_sites_in_r²SCAN": [{"neighbours": "4 Al at 1.89 to 1.90 Å", "Bader_charge_e": -2.41}]}], "structure_in_r²SCAN": {"shape": "One Mg lies on a 4-fold site of Al, with 4 N at 2.01 to 2.05 Å. One Ge lies on a 4-fold site of Al, with 4 N at 1.83 to 1.89 Å. Those two atoms are 3.14 Å apart.", "largest_force_eV_per_Å": 0.01, "triplet_above_the_closed_shell_at_this_structure_and_k_point_eV": 5.41, "nearest_and_most_shifted_atoms": {"columns": "atom, x, y and z (Å from the defect's middle), Bader charge (e), and initial-state shift (eV; Al 2p, Ge 2p, Mg 2p and N 1s) from its own site in the perfect crystal, or for one of the defect's own atoms from its reference", "rows": ["Mg1 0.795 1.355 -0.001 +1.62 +0.56", "Ge2 -0.795 -1.355 0.002 +2.03 -0.60", "N3 -0.887 0.363 -0.626 -2.10 +0.31", "N4 -2.335 -2.268 -0.586 -2.16 +0.89", "N5 0.758 -2.247 -0.589 -2.15 +0.95", "N6 -0.783 -1.360 1.893 -2.15 +0.92", "N7 0.772 3.264 -0.623 -2.38 -0.80", "N8 2.437 0.375 -0.623 -2.38 -0.74", "N9 0.773 1.334 2.038 -2.39 -0.62", "N10 0.775 1.337 -3.057 -2.42 +0.02", "Al11 0.775 3.153 -2.472 +2.41 -0.26", "Al12 2.345 0.433 -2.474 +2.41 -0.22", "Al13 0.775 3.127 2.507 +2.41 -0.23", "Al14 2.324 0.445 2.510 +2.41 -0.20", "Al15 -0.788 0.433 -2.511 +2.41 +0.01", "Al16 -2.334 -2.254 -2.519 +2.41 +0.20", "Al17 2.320 4.044 0.003 +2.41 -0.29"]}, "references": {"Ge_Al(+1)": "One Ge lies on a 4-fold site of Al, with 4 N at 1.87 to 1.88 Å.", "Mg_Al(-1)": "One Mg lies on a 4-fold site of Al, with 4 N at 2.02 to 2.05 Å."}, "primitive_cell_Å": ["3.1071 0.0000 0.0000", "-1.5536 2.6908 0.0000", "0.0000 0.0000 4.9789"], "supercell_matrix": [[-4, 0, 0], [1, -2, 2], [2, 5, 0]], "nearest_image_Å": 12.4}, "run_times": ["r²SCAN relaxation in VASP, with core levels and a triplet's single point, 3 runs (160 atoms): 377 to 436 s each on 16 vCPUs (AMD EPYC).", "r²SCAN relaxation of the perfect cell in VASP, with core levels (160 atoms): 212 s on 16 vCPUs (AMD EPYC).", "r²SCAN single point in VASP, and its Bader charges in critic2, 4 runs (160 atoms): 343 to 461 s each on 16 vCPUs (AMD EPYC, Intel Xeon).", "r²SCAN single points without a core hole and with each, in VASP, from a semilocal warm-up, 4 runs (160 atoms): 349 to 1,358 s each on 16 vCPUs (AMD EPYC, Intel Xeon).", "HSE06 single point without a core hole, in VASP, from a semilocal warm-up, 4 runs (160 atoms): 551 to 840 s each on 16 vCPUs (AMD EPYC).", "HSE06 single point with a core hole, in VASP, from a semilocal warm-up, 6 runs (160 atoms): 332 to 1,274 s each on 16 vCPUs (AMD EPYC, Intel Xeon).", "PBEsol single points without a core hole and with each, in VASP, from a semilocal warm-up, 4 runs (160 atoms): 110 to 325 s each on 16 vCPUs (AMD EPYC).", "PBEsol single point without a core hole, in VASP, from a semilocal warm-up (160 atoms): 184 s on 16 vCPUs (AMD EPYC)."]}